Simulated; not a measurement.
{"formula": "ZnS", "space_group": "R3m", "property": "spontaneous polarisation and its reversal", "method": {"name": "r²SCAN, by the Berry phase along a path from a relaxed non-polar structure, at 0 K", "program": "The DFT code, with our own scripts for that structure, the path, the branch and the barrier", "known_error": "In our tests on 22 ferroelectric phases, the polarisation at 0 K was typically 28% from the one measured at finite temperature and usually too high, by half or more in all five with barriers under 5 meV per atom. At worst it was 6.6 times the measured one in SrBi₂Ta₂O₉ and 3.5 times in Sn₂P₂S₆, or 1.9 and 2.3 times other published values, which we took up only after seeing those misses. No measurement tests the barrier or the field."}, "notes": ["The polarisation is the change from the reference, a non-polar structure halfway to the reversed crystal, on the one branch that the Berry phase follows over 6 points of a path from there to the crystal, which are interpolated and not relaxed. It is the charge that this route carries, and one that moves other atoms, or turns whole molecules, can give another size or the opposite sign.", "The reference was relaxed with its symmetry held, and is given with its own axes, origin and order of sites.", "The reference is the top of the path. Another route could be easier.", "The ideal field comes from the path's steepest slope of the energy against the polarisation, with the whole crystal turning over at once. Real crystals switch at far lower fields, by moving the walls between domains, if they don't break down first.", "The remaining notes are on the crystal's structure and ground state.", "The gap in r²SCAN is typically 20 to 30% too narrow, by our tests."], "values": {"spontaneous_polarisation_μC_per_cm2": 63.7, "switching_barrier_upper_bound_meV_per_atom": 292, "polar_well_depth_upper_bound_meV_per_atom": 292, "ideal_switching_field_upper_bound_MV_per_cm": 76.6, "its_components_along_the_axes_μC_per_cm2": {"c": 63.7}, "quanta_between_branches_μC_per_cm2": {"c": 383}, "shifts_along_the_polarisation_Å": {"Zn1": 1.12, "Zn2": 1.11, "Zn3": 0.78, "Zn4": 0.46, "Zn5": 0.45, "S1": -0.01, "S2": -0.15, "S3": 0.15, "S4": 0.0, "S5": 0.0}, "reference_band_gap_eV": 1.45, "reference_energy_above_the_crystal_meV_per_atom": 292, "reference_structure": {"space_group": "C2/m", "cell": {"a": 6.389, "b": 4.301, "c": 14.666, "beta": 102.29}, "sites": [["Zn", "2a", 0, 0, 0], ["Zn", "4i", 0.1276, 0, 0.421], ["Zn", "4i", 0.3182, 0, 0.8218], ["S", "2b", 0, 0.5, 0], ["S", "4i", 0.0441, 0, 0.1904], ["S", "4i", 0.239, 0, 0.5997]]}}, "structure": {"cell": {"a": 3.807, "c": 46.802}, "sites": [["Zn", "3a", 0, 0, 0], ["Zn", "3a", 0, 0, 0.1334], ["Zn", "3a", 0, 0, 0.2667], ["Zn", "3a", 0, 0, 0.4001], ["Zn", "3a", 0, 0, 0.5335], ["S", "3a", 0, 0, 0.0499], ["S", "3a", 0, 0, 0.1833], ["S", "3a", 0, 0, 0.3166], ["S", "3a", 0, 0, 0.45], ["S", "3a", 0, 0, 0.5834]], "relaxed_in": "r²SCAN", "starting_structure": "a measured one from the Crystallography Open Database"}, "ground_state": {"method": "r²SCAN", "program": "dft", "energy_above_hull_meV_per_atom": 0, "magnetic_order": "none"}, "notes_on_the_results": {"notes": ["The shifts of the crystal's sites run from the reference to the crystal, and are measured from the mean of the S atoms. The largest shift in any direction is 1.23 Å, of Zn.", "The path has a gap at every point that was calculated."]}, "run_times": {"this_property": ["r²SCAN relaxation, 2 runs (10 atoms): 16 s (64 k-points, 5 steps) and 73 s (48 k-points, 21 steps) on 4 vCPUs (AMD EPYC).", "r²SCAN relaxation (10 atoms, 200 k-points, 2 steps): 14 s on 16 vCPUs (AMD EPYC).", "r²SCAN single point with band energies (10 atoms, 64 k-points, bands at 102 k-points): 8 s on 16 vCPUs (Intel Xeon).", "r²SCAN single point with band energies, 3 runs (10 atoms, 64 k-points): from 8 s (bands at 9 k-points) to 13 s (bands at 11 k-points) on 4 vCPUs (Intel Xeon), summing to 31 s.", "r²SCAN single point with Berry-phase polarisation, 5 runs (10 atoms, 7×7×7 k-mesh): 14 to 41 s each on 16 vCPUs, summing to 1.8 min.", "r²SCAN single point with Berry-phase polarisation (10 atoms, 7×7×7 k-mesh): 28 s on 4 vCPUs (AMD EPYC).", "Together these used 44 vCPU-minutes."]}}